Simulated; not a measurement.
{"formula": "K2MnS3", "space_group": "Cmcm", "property": "plasma frequency and Fermi velocity", "method": {"name": "r²SCAN+rVV10", "program": "The DFT code and BoltzTraP2 26.3.1", "known_error": "In our tests on 28 metals, its plasma frequencies missed the measured ones by 13% in the median and were mostly too high, most of all in the magnets Fe and FeSn, at 1.7 and 2.6 times the measured."}, "notes": ["BoltzTraP2 interpolated the bands from 15345 irreducible k-points. The sums over the Fermi surface are at 300 K, without spin–orbit coupling. The plasma frequency is Drude's, unscreened. All electrons are taken to have one mean free path λ, which isn't calculated. Correlations that make electrons heavier are left out.", "These are the figures of the magnetic order that is given, and can change much with that order.", "The remaining notes are on the crystal's structure and ground state.", "r²SCAN+rVV10 can give a metal moments that are too large, or that the real one lacks, and can choose the wrong order."], "caution": "Some of these results are doubtful; see the notes after them.", "values": {"plasma_frequency_eV": 0.79, "rms_fermi_velocity_1e5_m_per_s": 3.22, "resistivity_times_mean_free_path_1e-16_ohm_m2": 294, "lowest_plasma_frequency_eV": 0.06, "highest_plasma_frequency_eV": 1.33, "resistivity_times_mean_free_path_along_best_axis_1e-16_ohm_m2": 105, "resistivity_times_mean_free_path_along_worst_axis_1e-16_ohm_m2": null}, "structure": {"cell": {"a": 11.463, "b": 8.345, "c": 6.186}, "sites": [["K", "8g", 0.1519, 0.162, 0.25], ["Mn", "4c", 0, 0.5742, 0.25], ["S", "4c", 0, 0.8391, 0.25], ["S", "8e", 0.363, 0, 0]], "relaxed_in": "r²SCAN+rVV10", "starting_structure": "a calculated one from the Alexandria database"}, "ground_state": {"method": "r²SCAN+rVV10", "program": "dft", "energy_above_hull_meV_per_atom": 53, "magnetic_order": "antiferromagnetic", "kind_of_order_is_decided_in_this_method": false}, "notes_on_the_results": {"notes": ["The plasma frequency is 1.33 eV along c, 0.28 along b and 0.06 along a, with a root mean square of 0.79. On their own k-mesh, these sums have 0.056 states per eV and atom at the Fermi level.", "The resistivity times λ is 105 × 10⁻¹⁶ Ω m² along c, 1500 along b and 24000 along a, with a harmonic mean of 294. A product of over 999 isn't given as a value, since it is only rough, and the k-mesh's noise can make it far too low.", "These figures aren't quite converged: between the two densest k-meshes that were used, the lowest, the middle and the highest plasma frequency differ by 0.00, 0.01 and 0.08 eV, and their root mean square by 6%.", "A plasma frequency under 0.2 eV may be mostly the k-mesh's noise.", "Its free electrons move almost only along one direction. Such a metal often opens a gap by a Peierls distortion, which needs a larger cell or less symmetry than the relaxation allows.", "In this method it has few carriers, whose number rests on a slight overlap of the bands, so these figures are only rough.", "The remaining notes are on the crystal's structure and ground state.", "The crystal's relaxation began in space group C2/c with 12 atoms in the primitive cell, and ended within 0.03 Å of the higher symmetry of space group Cmcm.", "The magnetic order is undecided, since the lowest states are too close to rank with confidence.", "The ground state's bands, in r²SCAN+rVV10, touch or overlap only slightly, and that functional can close a real gap."]}, "run_times": {"this_property": ["r²SCAN+rVV10 single point with band energies, 57 runs (24 atoms, 60 k-points, spin-polarised): from 39 s (bands at 110 k-points) to 7.2 min (bands at 320 k-points) on 16 vCPUs, summing to 2.1 h.", "BoltzTraP2, band interpolation and Boltzmann transport, 5 runs (24 atoms, 10 bands): from 3 s (40 irreducible k-points) to 18 s (1,936 irreducible k-points) on 4 vCPUs (AMD EPYC), summing to 31 s.", "BoltzTraP2, band interpolation and Boltzmann transport, 2 runs (24 atoms, 10 bands): 2.4 min (5,348 irreducible k-points) and 15 min (15,345 irreducible k-points) on 32 vCPUs (AMD EPYC).", "Together these used 43 vCPU-hours."]}}